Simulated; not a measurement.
{"formula": "Cu5AuZn2", "space_group": "Pbam", "property": "electric field gradients and quadrupole couplings", "method": {"name": "r²SCAN", "program": "dft", "known_error": "These runs use's own PAW data, which differ from the ground state's."}, "notes": ["The gradients are for atoms at rest. Vzz is the tensor's principal value of largest size. A coupling is the size of eQVzz/h, for the isotope's tabulated quadrupole moment Q (Stone, IAEA, INDC(NDS)-0833, 2021). A site's number counts its element's sites in the structure's order.", "Spin–orbit coupling is left out, which can move the gradients at and beside Au. In our tests it moved some heavy elements' by next to nothing, and Bi's in Bi₂Se₃ by over half."], "caution": "Some of these results are doubtful; see the notes after them.", "values": {"sites": {"Cu1": {"Vzz_1e21_V_per_m2": -2.55, "asymmetry": 0.53, "isotope": "63Cu", "quadrupole_coupling_size_MHz": 13.6, "highest_NQR_line_MHz": 7.09}, "Cu2": {"Vzz_1e21_V_per_m2": -1.77, "asymmetry": 0.4, "isotope": "63Cu", "quadrupole_coupling_size_MHz": 9.39, "highest_NQR_line_MHz": 4.82}, "Cu3": {"Vzz_1e21_V_per_m2": -2.0, "asymmetry": 0.64, "isotope": "63Cu", "quadrupole_coupling_size_MHz": 10.6, "highest_NQR_line_MHz": 5.67}, "Au": {"Vzz_1e21_V_per_m2": -8.77, "asymmetry": 0.59, "Vzz_axis": "at 38° to its shortest bond (to Cu)", "isotope": "197Au", "quadrupole_coupling_size_MHz": 116, "highest_NQR_line_MHz": 61.2}, "Zn": {"Vzz_1e21_V_per_m2": 0.89, "asymmetry": 0.6, "isotope": "67Zn", "quadrupole_coupling_size_MHz": 2.63, "highest_NQR_line_MHz": 0.743}}}, "structure": {"cell": {"a": 5.244, "b": 10.5, "c": 3.704}, "sites": [["Cu", "2a", 0, 0, 0], ["Cu", "4g", 0.0021, 0.2451, 0], ["Cu", "4h", 0.2433, 0.1306, 0.5], ["Au", "2c", 0, 0.5, 0], ["Zn", "4h", 0.2417, 0.8707, 0.5]], "relaxed_in": "r²SCAN", "starting_structure": "a calculated one from the Alexandria database"}, "ground_state": {"method": "r²SCAN", "program": "dft", "energy_above_hull_meV_per_atom": 5, "magnetic_order": "none"}, "notes_on_the_results": {"notes": ["By Löwdin's projections in the DFT code, Au's d orbitals hold 9.75 electrons, and dxy + dx²−y² − (dxz + dyz)/2 − dz² is 0.00, with z along the axis of Vzz. These counts move charge from anions to cations, so they compare only between sites with like neighbours, and to about 0.03 electron. A positive imbalance makes Vzz more positive, but uneven p orbitals, which aren't counted, often outweigh it.", "The gradient at Au is less sure than the known error says. Those of linear gold(I) were 11 to 38% too small, and those of square-planar gold(III) up to 1.9 mm/s off, most of all where the measured one is near zero.", "At Cu1, Cu2, Cu3 and Zn, a coarser mesh of k-points may change the gradient by up to a quarter, or by 0.04 × 10²¹ V/m² where it is small."]}, "run_times": {"this_property": ["r²SCAN single point with electric field gradients (16 atoms, 900 k-points): 90 s on 4 vCPUs (Intel Xeon).", "r²SCAN single point with electric field gradients on a coarser k-mesh as a check (16 atoms, 420 k-points): 77 s on 4 vCPUs (Intel Xeon).", "r²SCAN single point (16 atoms, 420 k-points): 37 s on 16 vCPUs (Intel Xeon).", "Together these used 21 vCPU-minutes."]}}